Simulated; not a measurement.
{"formula": "Ti4SbN2S", "space_group": "P-6m2", "property": "optical response and colour of a metal", "method": {"name": "r²SCAN", "program": "dft", "known_error": "In our tests on 21 metals, its reflectance near 633 nm missed the measured one by 4 percentage points in the median, but by 19 to 28 in copper, TiN and AuAl₂, and in an earlier test by 38 in VN."}, "notes": ["The spectrum is that of independent particles, without local fields or spin–orbit coupling. The free electrons' damping isn't calculated, but taken as 0.1 eV. The transitions between bands are smeared by 0.1 eV, and their lifetimes, which would smooth peaks and dips, are left out.", "A reflectance is a flat surface's at normal incidence, and the colour is that of its mirror reflection in daylight. They and ε are means over polarisations. The film is free-standing and has that mean ε, and the sunlight is AM1.5G. The sphere is far smaller than the wavelength, and a value for a range is a mean over photon energy.", "The lowest plasmon is taken as the first energy at which ε₁ rises through zero with an ε₂ under 2, or under 5 if that zero is sharp. The strongest peak of energy loss can lie far higher. Over 8 eV ε₁ often grazes zero, so the plasmon can be many eV wide, and another zero could have counted. Its energy hasn't been tested against measurement."], "values": {"unscreened_plasma_energy_of_free_electrons_eV": 3.84, "least_unscreened_plasma_energy_over_polarisations_eV": 3.34, "polarisation_of_plasmon_and_onset": "across c", "lowest_plasmon_eV": 18.48, "interband_onset_eV": null, "reflectance_percent": {"450 nm": 51, "550 nm": 53, "633 nm": 56, "650 nm": 56}, "permittivity_at_633_nm": {"ε1": -2.0, "ε2": 19}, "interband_ε2": {"0.5 eV": 29, "0.75 eV": 47, "1 eV": 46, "1.25 eV": 41, "1.5 eV": 26, "2 eV": 19, "3 eV": 8.8, "5 eV": 9.8}, "plasmonic_quality_−ε1/ε2_at_633_nm": 0.1, "colour_CIELAB": {"L*": 79, "a*": 0, "b*": 4, "C*": 4}, "sunlight_absorbed_by_an_opaque_piece_percent": 41, "daylight_through_a_10_nm_film_percent": 26, "width_of_hyperbolic_range_eV": 0.0, "absorption_of_a_small_sphere_in_water_um2_per_um3": {"400 to 700 nm": 20, "700 to 1350 nm": 4.5}, "mean_interband_ε2_from_800_to_2500_nm": 41}, "structure": {"cell": {"a": 3.226, "c": 11.811}, "sites": [["Ti", "2g", 0, 0, 0.3557], ["Ti", "2h", "1/3", "2/3", 0.1827], ["Sb", "1a", 0, 0, 0], ["N", "2i", "2/3", "1/3", 0.2683], ["S", "1d", "1/3", "2/3", 0.5]], "relaxed_in": "r²SCAN", "starting_structure": "a calculated one from the Open Quantum Materials Database"}, "ground_state": {"method": "r²SCAN", "program": "dft", "energy_above_hull_meV_per_atom": 69, "magnetic_order": "none"}, "notes_on_the_results": {"notes": ["The free electrons' plasma energy is 3.84 eV (4.1 across c and 3.3 along c). The plasmon is given for light polarised across c, where the crystal conducts best. That polarisation's ε₁ first rises through zero at 0.51 eV, but with an ε₂ of 36 that is too damped to count as a plasmon. The lowest zero that is sharp, or has little loss, is the plasmon at 18.48 eV.", "Up to 8 eV, the mean ε₂ of the transitions between bands has local peaks of 47 at 1.0 eV and 11 at 4.8 eV. For light polarised across c, the ε₂ of the transitions between bands is already over 1 at 0.3 eV, the lowest energy that is looked at, so no onset is given. A clear window, in which it stays under 1 just above the plasmon, is looked for only where the plasmon lies under 5 eV.", "At 633 nm, by axis, ε is −4.6 + 17i across c and 3.2 + 23i along c. Depending on the polarisation, it reflects 57% across c and 54% along c, a contrast of 3 points.", "The absorption of a small sphere of it in water has no strong, clear peak between 0.5 and 5 eV, but rises to 51 μm² per μm³ by 5 eV. The sphere's plasmon needs ε₁ near −3.5 and a small ε₂.", "From 6.25 eV to 7.37 eV, ε₁ is negative for one polarisation and positive for another, and that is the widest of several such stretches. But to count as hyperbolic it has to be larger in size than ε₂ in both, and no such range is 0.05 eV wide. Within that stretch it comes nearest at 6.66 eV, where ε is 1.0 + 7.4i across c and −1.4 + 9.6i along c."]}, "run_times": {"this_property": ["r²SCAN single point with independent-particle optics (8 atoms, 784 k-points, 95 bands, k·p interpolation between the k-points): 84 s on 4 vCPUs (Intel Xeon)."]}}